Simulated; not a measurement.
{"step": "H2O* + I* → HI* + OH*", "face": "Ni₂Al₃(10-11)", "about": "Part of a network of reactions for the thermal atomic layer deposition of Ni2Al3 on itself. The slab was cut from the crystal at rev-vdW-DF2's lattice (a = 4.023, c = 4.895 Å), and is 8.5 Å thick, with its lowest 56% of atoms held and Al outermost. In rev-vdW-DF2 it had the lowest surface energy of 27 endings of 9 low-index faces that aren't polar, each in its smallest cell, at chemical potentials midway between those of the film's equilibria with its two neighbouring solids. In rev-vdW-DF2's tests of this slab with Cl, CO and an adatom, a finer k-mesh than the energies' moved an energy of adsorption by up to 0.01 eV (0.9%), a wider cell (where the site was the same) by 0.01 eV (0.9%), and more held layers by 0.04 eV (2.9%), where the percentages are of those energies' mean size.", "method": "Plane-wave PAW DFT in our DFT code. rev-vdW-DF2 made the structures and vibrations, from starts that learned potentials proposed, and r²SCAN+rVV10, optB88-vdW and RPBE are single points on those structures. optB88-vdW is close kin to rev-vdW-DF2, so their agreement shows little, and RPBE has no dispersion, so it binds large fragments too weakly. A star marks what is adsorbed. Each fragment is alone in its cell on a clean face, where a film that grows is crowded and rough. Energies are electronic, with no zero-point energy unless they say so. The slab is Al60Ni30, with its lowest 50 atoms held, in a cell of 1.21 nm² by 27.5 Å, with a dipole correction. Its k-mesh is 2×2 shifted for structures and 3×3 for energies, which are extrapolated from a Gaussian smearing of 0.2 eV. Each energy had a search for lower electronic states. rev-vdW-DF2's also tested for a magnet, and the other methods have spin only where it found one. Wavenumbers are with the slab held still, so by the reduced mass the stretch of a bond to one of its atoms is too low, by up to about half where that atom is much the lighter. Reactants and products are each at their lowest found, and apart, from runs that aren't among those timed here. Atoms count as bonded within 1.22 times the sum of their covalent radii plus 0.1 Å, and hollows of different stacking aren't told apart.", "search": "The learned potential PET-MAD began 36 scans and 80 guesses with the bonds half made, and refined the lowest. Another learned potential climbed from 32 copies of the lowest tops. DFT tried 2 of the lowest paths, and a lower one may exist. Moves between sites and conformers are taken to be faster than the step. One calculator jumped between all these structures, which is the likely cause of any warning on its trajectory's energy.", "known_errors": ["Against 15 barriers of small molecules on Ru, Rh, Ir and NiAl, derived from measurements (three are those of functionals that match molecular beams, one of them RPBE), the mean absolute error was 0.41 eV (46% of the mean size) in rev-vdW-DF2, 0.50 (55%) in r²SCAN+rVV10, 0.35 (39%) in optB88-vdW and 0.16 (18%) in RPBE. On average rev-vdW-DF2 put the 7 from the gas 0.56 eV (77%) too low, the 5 splittings on the surface 0.29 eV (31%) too low and the 3 recombinations 0.28 eV (22%) too high. In rev-vdW-DF2, 29 differences between them of over 0.2 eV (0.87 on average) were 58% off, and 86% had the right sign. So rev-vdW-DF2 missed our pass mark (0.2 eV and 25%, with differences under 50% off and 85% right in sign). RPBE met it. Trends between faces are barely tested. No measured case had a halogen, a precursor or a large ligand, or was on Mo or a silicide.", "A random 162 steps were searched again on PET-MAD alone, about three times as hard and from another seed. In rev-vdW-DF2 its top was over 0.1 eV lower (about 14% of a typical barrier) in 24, and that much higher in 11. Only 10 of the lower ones were converged saddles that lead to the products, and those were at most 0.5 eV lower.", "As a test of the program alone, VASP made r²SCAN+rVV10 single points on the same structures for 1099 steps of smaller fragments without spin. Its barriers differed from our DFT code's by a mean 0.004 eV (0.6% of their mean size), and by at most 0.03."], "outcome": "The top is a saddle that was converged on DFT's forces, with a negative curvature along its mode. DFT relaxations from its two sides gave the structures before and after it. Those could stop at 0.05 eV/Å, so either may be a shelf and no true minimum.", "top_above_the_reactants_eV": {"rev-vdW-DF2": 0.8, "r²SCAN+rVV10": 0.92, "optB88-vdW": 0.74, "RPBE": 0.88, "range": "0.18 eV, 22% of their mean size (0.18 eV without RPBE)"}, "reaction_energy_eV": {"rev-vdW-DF2": 0.69, "r²SCAN+rVV10": 0.85, "optB88-vdW": 0.63, "RPBE": 0.74, "range": "0.22 eV, 30% of their mean size (0.22 eV without RPBE)", "signs": "agree"}, "rates": {"about": "By transition-state theory, at kT/h over the highest in free energy of the top and the two sides, with no tunnelling, diffusion or count of equivalent paths. Where two fragments meet, a constant is per site, and is to be multiplied by both coverages. The adsorbate's atoms vibrate harmonically on a rigid slab, with imaginary modes and those under 50 cm⁻¹ raised to that, which understates the entropy of what is loosely bound.", "°C": [200, 300, 400], "forward": {"rev-vdW-DF2_zero_point_change_to_the_top_eV": -0.13, "rev-vdW-DF2_prefactor_over_the_top_at_300_°C_per_s": "2.5e+12", "log10_rate_constant_per_s": {"rev-vdW-DF2": [5.2, 6.5, 7.4], "r²SCAN+rVV10": [3.9, 5.4, 6.5], "optB88-vdW": [5.9, 7.1, 7.9], "RPBE": [4.4, 5.8, 6.8], "range": [2.0, 1.7, 1.4], "range_without_RPBE": [2.0, 1.7, 1.4]}}, "backward": {"rev-vdW-DF2_zero_point_change_to_the_top_eV": 0.01, "rev-vdW-DF2_prefactor_over_the_top_at_300_°C_per_s": "7.0e+12", "log10_rate_constant_per_s": {"rev-vdW-DF2": [11.5, 11.7, 11.9], "r²SCAN+rVV10": [12.0, 12.1, 12.3], "optB88-vdW": [11.6, 11.8, 12.0], "RPBE": [11.3, 11.6, 11.8], "range": [0.7, 0.5, 0.5], "range_without_RPBE": [0.5, 0.4, 0.4]}}}, "in_rev-vdW-DF2": {"apart": {"H2O*": "O to 1 Al", "I*": "I to 2 Al", "HI*": "I to 1 Al", "OH*": "O to 2 Al"}, "along_the_path": {"before": {"eV_against_the_top_on_the_structures_mesh": -0.99, "parting_O1–H2_Å": 1.01, "forming_H2–I4_Å": 2.45, "bonded": "O to 1 Al; I to 1 Al"}, "top": {"eV_against_the_top_on_the_structures_mesh": 0.0, "parting_O1–H2_Å": 2.84, "forming_H2–I4_Å": 1.64, "bonded": "O to 2 Al; I to 1 Al"}, "after": {"eV_against_the_top_on_the_structures_mesh": -0.03, "parting_O1–H2_Å": 4.14, "forming_H2–I4_Å": 1.66, "bonded": "O to 2 Al; I to 1 Al"}}, "at_the_top": {"bonds_to_the_slab_Å": {"O1–Al(s)": [1.94, 1.97], "I4–Al(s)": [3.16]}, "own_bonds_Å": {"O1–H3": 0.98, "H2–I4": 1.64}, "bader_charge_e": -0.97, "bader_charges_e": {"O1": -1.48, "H2": -0.04, "H3": 0.54, "I4": 0.01}, "work_function_eV": {"clean": 3.87, "with_it": 3.55}, "largest_move_of_a_slab_atom_Å": 0.37, "wavenumbers_cm-1": "127i 25 26 39 195 218 252 396 528 818 2089 3574", "structure_Å": "O1 0.00 0.00 1.56; H2 0.91 -1.91 3.45; H3 -0.18 0.77 2.13; I4 2.47 -2.22 3.05; Al(s) -1.29 -0.39 0.17; Al(s) 1.34 0.39 0.16; Al(s) 1.91 -2.64 -0.04"}}, "notes_on_the_results": {"doubts": ["The minimum just before the top, with the reactants side by side, lies 0.18 eV below them apart, so the barrier from there is that much higher."]}, "run_times": ["a search for a fragment's poses with the learned potential PET-MAD (93 atoms): 120 s on 16 vCPUs (AMD EPYC).", "a search for a step's saddles with the learned potential PET-MAD (94 atoms): 5,509 s on 16 vCPUs (Intel Xeon).", "rev-vdW-DF2 search for a saddle and its ends in our DFT code, with the learned potential PET-MAD choosing the steps, 2 runs (94 atoms): 446 to 1,882 s each on 16 vCPUs (Intel Xeon).", "rev-vdW-DF2 relaxation of a slab in our DFT code (90 atoms): 31 s on 16 vCPUs (AMD EPYC).", "rev-vdW-DF2 single point on a slab in our DFT code, with a search for lower electronic states, 3 runs (90 to 94 atoms): 22 to 587 s each on 16 vCPUs (AMD EPYC, Intel Xeon).", "r²SCAN+rVV10 single point on a slab in our DFT code, with a search for lower electronic states, 2 runs (90 to 94 atoms): 134 to 209 s each on 16 vCPUs (AMD EPYC, Intel Xeon).", "optB88-vdW single point on a slab in our DFT code, with a search for lower electronic states, 2 runs (90 to 94 atoms): 66 to 123 s each on 16 vCPUs (Intel Xeon).", "RPBE single point on a slab in our DFT code, with a search for lower electronic states, 2 runs (90 to 94 atoms): 53 to 205 s each on 16 vCPUs (Intel Xeon).", "searches for saddles and their ends with a learned potential, and not DFT (94 atoms): 39 s on one shared H100.", "rev-vdW-DF2 force constants of an adsorbate by finite differences in our DFT code (94 atoms): 366 s on 16 vCPUs (AMD EPYC)."]}